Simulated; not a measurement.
{"formula": "Ce6Si4S17", "space_group": "P-1", "property": "relaxed structure and ground state", "method": {"name": "PBE", "program": "dft", "in_general": "The crystal is relaxed with density functional theory in a plane-wave PAW code, using PBE, a GGA functional, with spin. DFT starts from a learned potential's guess (PET-MAD or PET-OMat) where that lies near the starting structure, and from the starting structure too where the guess goes far. A few collinear magnetic orders are tried wherever a moment survives, and the relaxation keeps the starting symmetry unless such an order lowers it. All this is at 0 K, for perfectly ordered crystals, without zero-point energy, spin–orbit coupling, a Hubbard U or long-range dispersion forces."}, "notes": ["Ce's 4f electrons are in the valence. Functionals often place such levels poorly, and we haven't tested PBE on them."], "structure": {"cell": {"a": 8.994, "b": 10.092, "c": 14.437, "alpha": 82.21, "beta": 86.43, "gamma": 89.31}, "sites": [["Ce", "2i", 0.0227, 0.2746, 0.4547], ["Ce", "2i", 0.0814, 0.5825, 0.1662], ["Ce", "2i", 0.1075, 0.8822, 0.8173], ["Ce", "2i", 0.3269, 0.9126, 0.3416], ["Ce", "2i", 0.3699, 0.5687, 0.6762], ["Ce", "2i", 0.4482, 0.238, 0.0008], ["Si", "2i", 0.2294, 0.9379, 0.0985], ["Si", "2i", 0.2478, -0.0043, 0.5839], ["Si", "2i", 0.2514, 0.5594, 0.9236], ["Si", "2i", 0.272, 0.561, 0.3938], ["S", "2i", 0.0066, 0.8728, 0.1155], ["S", "2i", 0.0132, 0.9865, 0.6256], ["S", "2i", 0.0404, 0.6477, 0.952], ["S", "2i", 0.0729, 0.6425, 0.7235], ["S", "2i", 0.102, 0.7021, 0.3475], ["S", "2i", 0.1864, 0.4827, 0.5326], ["S", "2i", 0.2468, 0.1133, 0.1664], ["S", "2i", 0.2587, 0.3859, 0.8515], ["S", "2i", 0.2944, 0.8051, 0.5391], ["S", "2i", 0.2915, 0.4098, 0.3057], ["S", "2i", 0.3058, 0.1312, 0.4628], ["S", "2i", 0.3218, 0.9805, 0.957], ["S", "2i", 0.3389, 0.5012, 0.0568], ["S", "2i", 0.3574, 0.0229, 0.7052], ["S", "2i", 0.3643, 0.7826, 0.1663], ["S", "2i", 0.3857, 0.7106, 0.8397], ["S", "2i", 0.4815, 0.6558, 0.39]], "relaxed_in": "PBE", "starting_structure": "a measured one from the Crystallography Open Database", "before_relaxation": {"space_group": "P-1", "cell": {"a": 8.958, "b": 10.002, "c": 14.265, "alpha": 82.19, "beta": 86.89, "gamma": 89.51}, "sites": [["Ce", "2i", 0.0225, 0.2687, 0.4591], ["Ce", "2i", 0.0816, 0.5789, 0.1666], ["Ce", "2i", 0.1061, 0.8846, 0.8183], ["Ce", "2i", 0.3303, 0.9135, 0.3421], ["Ce", "2i", 0.372, 0.569, 0.6733], ["Ce", "2i", 0.4467, 0.2395, 0.0006], ["Si", "2i", 0.2311, 0.9382, 0.0987], ["Si", "2i", 0.25, 0, 0.5846], ["Si", "2i", 0.2513, 0.559, 0.9227], ["Si", "2i", 0.2735, 0.5567, 0.3949], ["S", "2i", 0.0097, 0.8719, 0.1133], ["S", "2i", 0.0137, 0.9964, 0.6229], ["S", "2i", 0.0422, 0.6473, 0.9524], ["S", "2i", 0.0718, 0.6453, 0.721], ["S", "2i", 0.1059, 0.7, 0.346], ["S", "2i", 0.1841, 0.4821, 0.5327], ["S", "2i", 0.2477, 0.1134, 0.1681], ["S", "2i", 0.2585, 0.3851, 0.8502], ["S", "2i", 0.2946, 0.8095, 0.5402], ["S", "2i", 0.2972, 0.4107, 0.3047], ["S", "2i", 0.3117, 0.1351, 0.4627], ["S", "2i", 0.3215, 0.9808, 0.9572], ["S", "2i", 0.3407, 0.5015, 0.0567], ["S", "2i", 0.3555, 0.0297, 0.7074], ["S", "2i", 0.3674, 0.7844, 0.1666], ["S", "2i", 0.3855, 0.7114, 0.8395], ["S", "2i", 0.4818, 0.652, 0.3981]]}}, "values": {"volume_Å3_per_atom": 24.0, "density_g_per_cm3": 3.84, "formation_energy_eV_per_atom": -1.442, "band_gap_eV": 0.12, "least_direct_gap_eV": 0.12, "magnetic_order": "ferromagnetic", "net_spin_moment_μB_per_formula_unit": 6.0, "largest_atomic_spin_moment_μB": 1.01}, "measured": ["Measured at an unlisted temperature: a = 8.958 Å, b = 10.002 Å, c = 14.265 Å, α = 82.19°, β = 86.89° and γ = 89.51° (Gauthier et al., Chemistry of Materials 15, 828, 2003; COD 4002576). The relaxed volume is 2.5% larger. In the measured cell, the relaxed fractional coordinates put every atom within 0.12 Å of its measured place."], "notes_on_the_results": {"notes": ["Relaxed Ce₆Si₄S₁₇: space group P-1, 54 atoms in the primitive cell, 24.00 Å³ per atom, 3.84 g/cm³", "Neighbours: Ce1 and Ce2 have 9 S at 2.78 to 3.55 Å. Ce3, Ce4 and Ce6 have 8 S at 2.88 to 3.26 Å. Ce5 has 7 S at 2.83 to 3.09 Å. Si1, Si2, Si3 and Si4 have 4 S at 2.11 to 2.16 Å [SiS₄ tetrahedron, angles 102 to 118°]. S1, S11, S14 and S17 have 1 Si at 2.11 to 2.12 Å and 2 Ce at 2.86 to 3.00 Å. S2 has 1 Si at 2.16 Å and 4 Ce at 2.99 to 3.55 Å. S3, S5, S6, S7, S8, S9, S10, S12, S13, S15 and S16 have 1 Si at 2.11 to 2.15 Å and 3 Ce at 2.88 to 3.31 Å. S4 has 4 Ce at 2.78 to 2.96 Å. The shortest Ce–Si distance is 3.56 Å.", "Formation energy: −1.442 eV per atom, from fcc Ce (space group Fm-3m), Si (space group Fd-3m) and orthorhombic S₈ (space group Fddd).", "Magnetism: undecided, since a search that included doubled cells couldn't be completed, and an order in one may lie lower. The results here are for the lowest order that was found without doubling the cell, which is ferromagnetic, with a net moment of 6.00 μB per formula unit (μ₀M = 0.108 T). There too, the lowest states are too close to rank with confidence. The pairs that S bridges at over 140° are Ce–S–Ce at 5.57 to 6.20 Å (143 to 154°). The moments within atomic spheres, whose radii are about 0.4 of each atom's shortest bond and so grow with it, are Ce1 0.93, Ce2 0.99, Ce3 0.97, Ce4 0.99, Ce5 0.98, Ce6 1.01 μB.", "This is the lowest state found from 88 collinear starts. On the structure relaxed from parallel spins, rougher runs with fewer k-points give the states these energies in meV per Ce, by the share of pairs that are opposed: parallel, 0; none of Ce1–Ce5 at 4.29 Å, half of Ce1–Ce4 at 4.43 Å, none of Ce3–Ce5 at 4.55 Å, none of Ce3–Ce6 at 4.97 Å, none of Ce2–Ce6 at 5.45 Å, none of Ce2–Ce3 at 5.51 Å and half of Ce4–Ce5 at 5.58 Å, +0.4; none of Ce1–Ce5 at 4.29 Å, none of Ce1–Ce4 at 4.43 Å, none of Ce3–Ce5 at 4.55 Å, all of Ce3–Ce6 at 4.97 Å, all of Ce2–Ce6 at 5.45 Å, none of Ce2–Ce3 at 5.51 Å and none of Ce4–Ce5 at 5.58 Å, +0.6. With the full k-points, and relaxed only where that promised a gain, the best other state (all of Ce1–Ce5 at 4.29 Å, all of Ce1–Ce4 at 4.43 Å, all of Ce3–Ce5 at 4.55 Å, all of Ce3–Ce6 at 4.97 Å, all of Ce2–Ce6 at 5.45 Å, all of Ce2–Ce3 at 5.51 Å and half of Ce4–Ce5 at 5.58 Å) lies 1.6 meV per Ce higher. The list leaves out further states, from +0.7 up.", "Band gap (PBE): 0.12 eV, direct, at Γ. Both edges belong to the majority spin."]}, "run_times": {"this_calculation": ["The learned potential PET-MAD, first guess at the structure, which DFT may not use (54 atoms): 14 s on 4 vCPUs (Intel Xeon).", "PBE single point, 113 runs: from 37 s (54 atoms, 12 k-points, light settings) to 2.4 h (108 atoms, 9 k-points, spin-polarised, light settings) on 16 vCPUs, summing to 72 h.", "PBE single point, 14 runs (spin-polarised): from 32 min (54 atoms, 36 k-points) to 4.0 h (108 atoms, 6 k-points, light settings) on 32 vCPUs, summing to 21 h.", "PBE relaxation, with its SCF unconverged (54 atoms, 18 k-points, spin-polarised): 5.8 min on 16 vCPUs (AMD EPYC).", "PBE relaxation (54 atoms, 18 k-points, spin-polarised, 11 steps): 83 min on 32 vCPUs (AMD EPYC).", "PBE single point, with its SCF unconverged, 20 runs (spin-polarised): from 3.2 min (54 atoms, 12 k-points, light settings) to 56 min (54 atoms, 48 k-points) on 16 vCPUs, summing to 6.5 h.", "PBE single point, with its SCF unconverged, 4 runs (108 atoms, 24 k-points, spin-polarised): 27 min to 5.4 h each on 32 vCPUs, summing to 7.7 h.", "PBE single point, out of memory, 2 runs (108 atoms, 24 k-points, spin-polarised): 1 to 3 s each on 32 vCPUs (AMD EPYC).", "PBE single point with band energies, with its SCF unconverged, 4 runs (54 atoms, 36 k-points, spin-polarised): from 12 min to 36 min (both of those: bands at 82 k-points) on 16 vCPUs, summing to 1.7 h.", "PBE single point with band energies, 2 runs (54 atoms, 36 k-points, spin-polarised): 50 min (bands at 82 k-points) and 52 min (bands at 24 k-points) on 32 vCPUs (AMD EPYC).", "Together these used 2301 vCPU-hours."]}}